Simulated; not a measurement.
{"formula": "MnFeZn2", "space_group": "Cmmm", "property": "relaxed structure and formation energy", "method": {"name": "r²SCAN", "program": "dft", "known_error": "On magnetic metals in our tests, it missed measured formation enthalpies by 0.08 eV per atom and volumes by 2% on average. Its competing phases and elements may have used any of our builds. Put on one zero, their energies agreed within 0.13 meV per atom in nine of ten, but about one magnetic run in fifty ended in another state."}, "notes": ["A learned potential took the relaxation's first steps, and DFT finished it. No distortion of lower symmetry was looked for, except any that an order of spins or orbitals brings, so the crystal may be unstable against one.", "The hull is built from a list of measured and predicted phases of these elements, in the same method. Most of those were relaxed by a learned potential and then loosely by DFT, which in a few left the potential's cell as it was.", "In our tests the cohesive energies of 22 transition metals missed by 0.4 eV per atom on average, and a compound carries its elements' errors in proportion.", "The states at the Fermi level are averaged over about 0.1 eV.", "The formation energy is relative to antiferromagnetic δ-Mn (lower in r²SCAN than its usual form), ferromagnetic bcc Fe and hcp Zn.", "Our list of phases has no other structure of this formula, so none was compared.", "r²SCAN puts the magnetic metals Cr, Fe and Co too low in energy beside many of their compounds, so one that has been made can seem unstable, most of all where that element is among its competing phases. In our tests, the formation energies of CoSb, Co₂P, Zr₂Co, HfCo₂, FeGe, FeSi and Cr₃Si lay about 0.1 to 0.2 eV per atom above measured ones, but those of Pt's alloys with Cr or Fe (CrPt₃, FePt, FePt₃ and Fe₃Pt) lay about as far below.", "r²SCAN can give a metal moments that are too large, or that the real one lacks, and can choose the wrong order."], "structure": {"cell": {"a": 5.242, "b": 7.551, "c": 2.643}, "sites": [["Mn", "2a", 0, 0, 0], ["Fe", "2b", 0.5, 0, 0], ["Zn", "4f", 0.25, 0.25, 0.5]], "relaxed_in": "r²SCAN", "before_relaxation": {"source": "a calculated one from the Alexandria database", "space_group": "Cmmm", "cell": {"a": 5.305, "b": 7.383, "c": 2.666}, "sites": [["Mn", "2a", 0, 0, 0], ["Fe", "2b", 0.5, 0, 0], ["Zn", "4f", 0.25, 0.25, 0.5]]}}, "values": {"formation_energy_eV_per_atom": -0.042, "energy_above_hull_meV_per_atom": 37, "cohesive_energy_eV_per_atom": 2.75, "band_gap_eV": 0.0, "states_at_fermi_level_per_eV_per_atom": 0.54, "unenhanced_sommerfeld_coefficient_mJ_per_K2_per_mol_of_atoms": 1.28, "density_g_per_cm3": 7.67, "volume_Å3_per_atom": 13.08, "magnetic_order": "ferromagnetic", "kind_of_order_is_decided_in_this_method": true, "net_moment_μB_per_formula_unit": 5.82, "dimensions_of_bonding": 3, "is_polar": false, "nearest_neighbours_Å": {"Mn–Fe": 2.62, "Zn–Zn": 2.62}, "neighbours": {"Mn": "2 Fe at 2.62 Å, 2 Mn at 2.64 Å and 8 Zn at 2.65 Å [cuboctahedron]", "Fe": "2 Mn at 2.62 Å, 2 Fe at 2.64 Å and 8 Zn at 2.65 Å [cuboctahedron]", "Zn": "4 Zn (2 at 2.62 and 2 at 2.64 Å), 4 Mn at 2.65 Å and 4 Fe at 2.65 Å [cuboctahedron]"}, "lowest_mixture_of_other_formulas": [{"formula": "MnZn2", "space_group": "P6_3/mmc", "share_of_atoms": 0.75, "formation_energy_eV_per_atom": -0.105, "structure_is_by_analogy": true}, {"formula": "Fe", "share_of_atoms": 0.25}], "energy_above_that_mixture_meV_per_atom": 37}, "run_times": {"relaxation_and_ground_state": ["The learned potential PET-OMat, first guess at the structure, which DFT may not use (4 atoms): 8 s on 4 vCPUs (AMD EPYC).", "r²SCAN single point, 10 runs (spin-polarised): from 7 s to 15 s (both of those: 4 atoms, 864 k-points, light settings) on 4 vCPUs, summing to 1.8 min.", "r²SCAN single point, 6 runs (spin-polarised): from 5 s (16 atoms, 216 k-points, light settings) to 14 s (16 atoms, 400 k-points) on 16 vCPUs (AMD EPYC), summing to 46 s.", "r²SCAN relaxation, 6 runs (spin-polarised): from 6 s (4 atoms, 704 k-points, 8 steps) to 22 s (16 atoms, 200 k-points, 6 steps) on 16 vCPUs, summing to 84 s.", "r²SCAN single point (8 atoms, 432 k-points, spin-polarised, light settings): 37 s on 4 vCPUs (Intel Xeon).", "r²SCAN relaxation (8 atoms, 392 k-points, spin-polarised, 5 steps): 1.8 min on 16 vCPUs (Intel Xeon).", "r²SCAN single point with band energies (4 atoms, 3,888 k-points, bands at 614 k-points, spin-polarised): 14 s on 16 vCPUs (AMD EPYC).", "Together these used 78 vCPU-minutes."]}}